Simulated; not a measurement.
{"formula": "AgAl2O(BO3)2", "space_group": "C2", "property": "Bader charges", "method": {"name": "r²SCAN, with Bader's analysis of the density", "program": "our DFT code", "known_error": "In our tests on over 100 crystals, our DFT code's and VASP's mean charges of an element differed by 0.01 e in the median, and by about 0.3 e at most, in perchlorates, where our DFT code's match a calculation with all the electrons."}, "notes": ["Sites are numbered by element in the order of the structure's list, and are given only where an element's atoms differ by 0.05 e or more.", "A Bader charge is not an oxidation state: in a salt it's usually smaller, and in an alloy it also counts how the atoms share the space.", "Our own script averages the atoms' charges, and gives any maximum of the density on a bond between two like atoms of a non-metal or metalloid to those atoms.", "The remaining notes are on the crystal's structure and ground state.", "r²SCAN can choose the wrong magnetic order, or give one to a crystal that really has none."], "caution": "The crystal's structure or ground state is in some doubt; see the notes after the results.", "structure": {"cell": {"a": 8.294, "b": 4.771, "c": 8.281, "beta": 110.64}, "sites": [["Ag", "2a", 0, 0, 0], ["Al", "4c", 0.0872, 0.4629, 0.7163], ["B", "4c", 0.2166, 0.4628, 0.1941], ["O", "2b", 0, 0.4533, 0.5], ["O", "4c", 0.0621, 0.3411, 0.1863], ["O", "4c", 0.1502, 0.7986, 0.806], ["O", "4c", 0.2261, 0.7488, 0.1949]], "relaxed_in": "r²SCAN", "starting_structure": "a calculated one from the Open Quantum Materials Database"}, "values": {"mean_charges_e": {"Ag": 1.11, "Al": 2.58, "B": 2.43, "O": -1.59}, "charges_of_unlike_sites_e": {"O1": -1.67, "O2": -1.52, "O3": -1.63, "O4": -1.58}, "mean_basin_volumes_Å3": {"Ag": 15.4, "Al": 3.6, "B": 1.6, "O": 17.0}}, "ground_state": {"method": "r²SCAN", "program": "our DFT code", "energy_above_hull_meV_per_atom": 108, "magnetic_order": "ferromagnetic", "kind_of_order_is_decided_in_this_method": false}, "notes_on_the_results": {"notes": ["The basins leave out 6% of the cell, where the density is under 0.001 electrons per bohr³.", "The remaining notes are on the crystal's structure and ground state.", "The crystal's relaxation began in space group R32 with 12 atoms in the primitive cell, and didn't keep that symmetry.", "The magnetic order is undecided, since the lowest states are too close to rank with confidence.", "Without a U, the gap in r²SCAN of a compound with moments on an open d shell can be several times too narrow."]}, "run_times": {"this_property": ["Our DFT code, r²SCAN single point with Bader charges (12 atoms, 240 k-points, spin-polarised): 27 s on 16 vCPUs (AMD EPYC)."]}}